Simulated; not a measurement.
{"material": "Al0.67Sc0.33N with Ga on 16.7% of the cation sites, as a (0001) film at -1% biaxial strain", "series": ["Al0.67Sc0.33N with 8 X on cation sites, in a cell of 48 formula units, as a film at -1% strain: the element X changes", "Al0.67Sc0.33N with n Ga on cation sites, in a cell of 48 formula units, as a film at -1% strain: the number n changes", "Al0.67Sc0.33N with 8 Ga on cation sites, in a cell of 48 formula units, as a film: the strain changes"], "method": "Plane-wave PAW DFT in our DFT code, with static nuclei, in a neutral periodic cell of 48 formula units, Al24Sc16Ga8N48. Structures were searched with the learned potential PET-MAD, which also proposed the steps, and relaxed on r²SCAN+rVV10's forces at the k-point (¼, ¼, ¼). Values in r²SCAN, PBEsol and LDA are each relaxed again in that functional, on its own lattice, and HSE06's are single points on the r²SCAN+rVV10 structures. Energies, gaps and charges are taken on four k-points that include Γ, after a search for lower electronic states, which also tries spin in the main method, and in the others if the gap is narrow. A gap is between the last filled and the first empty level there, a defect's included. The smooth cutoff is centred at 570 eV, or 510 eV in HSE06. The film is a bulk cell with no surfaces, whose plane is held at this strain from the same composition's stress-free wurtzite phase (positive is tensile). Its height is free. The cations are in one fixed quasi-random arrangement. Coordinations are Hoppe's effective ones, with their weighted bond lengths. The dopants' and vacancies' sites aren't searched again in the reversed state, so it can differ in energy. Uniform reversal is a climbing elastic band on which the columns of atoms along c are held in step. The atoms are otherwise free. A barrier is its top over the starting state. That top wasn't tested for a second unstable direction, so a lower way may lie beside it. The polarisation is half the charge that a reversal moves along c, by Berry phases. Those phases, and the images' and the reversed state's energies, are at (¼, ¼, ¼). The steepest slope is the field along c at which the band's own path would run downhill throughout. Nothing is relaxed in a field, so it only estimates the intrinsic coercive field. Real films switch by nuclei and moving walls, at lower fields. The free path holds no atoms, and its barrier depends on the cell's size. It was searched with PET-MAD, on which its way between the saddles rests. The other methods have only the saddle that is highest in the main one.", "known_errors": ["The checks against measurements give mean differences, for r²SCAN+rVV10 unless another method is named. Our marks were set beforehand. A value's is in brackets, and changes between compositions or stresses have to be within 50% of their size, with 80% going the right way.", "The polarisation, against the remanent one of AlScN, AlBN, AlYN, AlGdN, GaScN and ZnMgO films: 7% off on 15 values (mark 10%); the changes are 37% off; 6 of 6 go the right way. This met our marks.", "The steepest slope of a uniform reversal's energy against its polarisation, in stress-free cells, against alloy films' coercive fields: 4.0 times as large on 9 values (mark 50%). This missed our marks. In clamped AlScN it's 6 times. Films switch by nuclei and moving walls.", "That slope's relative changes, against those of coercive fields: the changes are 39% off; 12 of 14 go the right way. This met our marks.", "Barriers have no measured values. Other dopants weren't checked, nor the effects of vacancies.", "VASP's r²SCAN+rVV10 differs by 1% on 6 barriers (of 228 meV per formula unit on average).", "In undoped crystals, on 24 barriers (of 409 meV per formula unit on average), the differences from the RPA are 3% for r²SCAN+rVV10, 4% for r²SCAN, 8% for PBEsol, 4% for LDA and 2% for HSE06.", "The free path is searched twice, the second time harder, and the lower sound one is kept. ", "Our DFT code warns that the Berry phases' mesh is coarse, but 2×2×4 k-points changed 7 polarisations by 0.2% at most.", "Another quasi-random arrangement of the dopants changed 12 uniform barriers by 4% on average, and 19 meV per formula unit at most."], "starting_state": {"r²SCAN+rVV10": {"a_A": 3.237, "c_A": 5.108, "c_over_a": 1.578, "mean_u": 0.3871, "least_and_most_buckling_of_a_column_A": [0.4, 0.68], "volume_per_cation_site_A3": 23.18, "by_element": {"Al": {"coordination": 4.0, "bond_A": 1.898, "bader_charge_e": 2.49}, "Sc": {"coordination": 4.0, "bond_A": 2.066, "bader_charge_e": 1.88}, "Ga": {"coordination": 4.0, "bond_A": 1.956, "bader_charge_e": 1.64}, "N": {"coordination": 3.8, "bond_A": 1.948, "bader_charge_e": -2.15}}, "mean_stress_in_the_plane_GPa": -3.1}, "gap_eV": {"r²SCAN+rVV10": 3.89, "HSE06": 4.78}}, "uniform_reversal": {"by the layered hexagonal structure": {"motion": "Each buckled layer flattens, and buckles the other way.", "barrier_meV_per_formula_unit": {"r²SCAN+rVV10": 334.6, "r²SCAN": 343.7, "PBEsol": 296.9, "LDA": 295.3, "HSE06": 335.2}, "polarisation_uC_per_cm2": {"r²SCAN+rVV10": 118.9, "r²SCAN": 119.2, "PBEsol": 118.3, "LDA": 119.4}, "steepest_slope_as_a_field_there_and_back_MV_per_cm": {"r²SCAN+rVV10": [27.5, 27.6], "r²SCAN": [27.8, 27.9], "PBEsol": [24.8, 24.8], "LDA": [25.3, 25.5]}, "reversed_state's_energy_meV_per_formula_unit": {"r²SCAN+rVV10": 1.7, "r²SCAN": 1.6, "PBEsol": 1.6, "LDA": 1.7}, "r²SCAN+rVV10": {"anions'_mean_travel_against_the_cations_A": 1.155, "effective_charge_of_an_anion_over_that_travel_e": -2.98, "images": {"charge_switched_uC_per_cm2": [0.0, 6.9, 17.3, 33.0, 56.5, 87.0, 119.5, 151.7, 182.1, 205.4, 221.0, 231.3, 237.9], "energy_meV_per_formula_unit": [0.0, 12.9, 50.2, 111.4, 201.7, 295.8, 334.1, 296.2, 202.7, 112.7, 51.8, 14.6, 1.7], "largest_force_left_eV_per_A": 0.02}}, "top": {"r²SCAN+rVV10": {"a_A": 3.237, "c_A": 4.631, "c_over_a": 1.431, "mean_u": 0.5006, "least_and_most_buckling_of_a_column_A": [-0.01, 0.01], "volume_per_cation_site_A3": 21.01, "by_element": {"Al": {"coordination": 3.3, "bond_A": 1.825, "bader_charge_e": 2.51}, "Sc": {"coordination": 4.2, "bond_A": 2.029, "bader_charge_e": 1.85}, "Ga": {"coordination": 3.1, "bond_A": 1.853, "bader_charge_e": 1.69}, "N": {"coordination": 3.3, "bond_A": 1.88, "bader_charge_e": -2.15}}, "mean_stress_in_the_plane_GPa": -30.7}, "gap_eV": {"r²SCAN+rVV10": 1.99, "HSE06": 2.77}}}}, "lowest_free_path_found": {"search": "PET-MAD relaxed 10 paths, towards 1 reversed state. The one that was kept, by its r²SCAN+rVV10 top, began as the route by the layered hexagonal structure, taken by single columns. It has 20 high summits in PET-MAD, of which r²SCAN+rVV10 refined 1.", "barrier_meV_per_formula_unit": {"r²SCAN+rVV10": 74.5, "r²SCAN": 69.8, "PBEsol": 71.3, "LDA": 75.1, "HSE06": 67.4}, "r²SCAN+rVV10": {"barrier_eV_per_cell": 3.58, "barrier_over_the_lowest_uniform_one": 0.22, "columns_at_the_top": {"under a fifth of the way": 16, "on their way": 1, "over four fifths of the way": 7}}, "top": {"r²SCAN+rVV10": {"a_A": 3.237, "c_A": 5.203, "c_over_a": 1.607, "mean_u": 0.4498, "least_and_most_buckling_of_a_column_A": [-0.69, 0.72], "volume_per_cation_site_A3": 23.61, "by_element": {"Al": {"coordination": 3.9, "bond_A": 1.888, "bader_charge_e": 2.5}, "Sc": {"coordination": 3.9, "bond_A": 2.066, "bader_charge_e": 1.88}, "Ga": {"coordination": 4.0, "bond_A": 1.948, "bader_charge_e": 1.65}, "N": {"coordination": 3.7, "bond_A": 1.94, "bader_charge_e": -2.15}}, "mean_stress_in_the_plane_GPa": -4.1}, "gap_eV": {"r²SCAN+rVV10": 3.6, "HSE06": 4.37}}}, "changes": {"from": "Al0.67Sc0.33N with Ga on 16.7% of the cation sites, as a (0001) film at 0% biaxial strain", "the barrier to uniform reversal by the layered hexagonal structure, in meV per formula unit": {"r²SCAN+rVV10": 68.1, "r²SCAN": 66.9, "PBEsol": 66.4, "LDA": 68.8, "HSE06": 67.1, "methods_agree_on_the_sign": "yes"}, "the barrier on the lowest free path found, in meV per formula unit": {"r²SCAN+rVV10": 2.0, "r²SCAN": -0.3, "PBEsol": 2.8, "LDA": 4.4, "HSE06": -1.7, "methods_agree_on_the_sign": "too close to tell"}, "the polarisation that reverses by the layered hexagonal structure, in μC/cm²": {"r²SCAN+rVV10": 6.2, "r²SCAN": 5.9, "PBEsol": 6.5, "LDA": 6.9, "methods_agree_on_the_sign": "yes"}}, "r²SCAN+rVV10_structure_at_the_top_by_the_layered_hexagonal_structure": {"cell_A": [[9.711, 0.0, 0.0], [0.0, 11.213, 0.0], [0.0, 0.0, 9.263]], "fractional_positions": {"Al": "0.0014 0.0158 0.9697; 0.1619 0.2493 0.9720; 0.9986 0.1618 0.2281; 0.9947 0.0060 0.4727; 0.9918 0.1690 0.7153; 0.1635 0.9272 0.2262; 0.9887 0.4985 0.4714; 0.9949 0.6692 0.7202; 0.1606 0.9224 0.7160; 0.3329 0.1647 0.2194; 0.5001 0.4057 0.2312; 0.5058 0.2468 0.4763; 0.3337 0.4970 0.9720; 0.5017 0.7394 0.9690; 0.5040 0.9191 0.2241; 0.5087 0.7486 0.4747; 0.5081 0.9142 0.7188; 0.8348 0.2466 0.9787; 0.6658 0.1615 0.2225; 0.8291 0.2474 0.4657; 0.6724 0.1619 0.7238; 0.8376 0.9263 0.2166; 0.6718 0.4980 0.4685; 0.8389 0.9232 0.7251", "Sc": "0.1635 0.4102 0.2234; 0.9991 0.4952 0.9655; 0.1661 0.7575 0.9702; 0.1567 0.7538 0.4710; 0.3353 0.9959 0.9713; 0.5013 0.2521 0.9744; 0.3396 0.0004 0.4709; 0.3271 0.1677 0.7226; 0.5101 0.4169 0.7194; 0.3359 0.6662 0.2233; 0.3335 0.4926 0.4739; 0.3338 0.6708 0.7204; 0.6676 0.9980 0.9711; 0.8297 0.4101 0.2244; 0.8321 0.7569 0.9687; 0.6699 0.6663 0.2251", "Ga": "0.1593 0.2482 0.4711; 0.1578 0.4158 0.7178; 0.9989 0.6768 0.2166; 0.6728 0.9995 0.4723; 0.8356 0.4112 0.7183; 0.6659 0.4976 0.9775; 0.8301 0.7542 0.4711; 0.6785 0.6704 0.7198", "N": "0.9996 0.0031 0.2256; 0.1647 0.2316 0.2171; 0.9921 0.1670 0.4730; 0.1466 0.4138 0.4624; 0.0003 0.0075 0.7175; 0.1472 0.2534 0.7271; 0.9978 0.1752 0.9710; 0.1792 0.4100 0.9807; 0.9958 0.5145 0.2176; 0.1610 0.7643 0.2228; 0.9846 0.6582 0.4873; 0.1548 0.9298 0.4692; 0.9959 0.5030 0.7213; 0.1531 0.7603 0.7184; 0.0002 0.6663 0.9506; 0.1529 0.9307 0.9736; 0.3377 0.0003 0.2243; 0.4995 0.2427 0.2230; 0.3353 0.1801 0.4760; 0.5157 0.4068 0.4800; 0.3359 0.9854 0.7193; 0.5131 0.2402 0.7266; 0.3217 0.1704 0.9667; 0.4975 0.4265 0.9702; 0.3442 0.4887 0.2326; 0.5016 0.7617 0.2271; 0.3425 0.6729 0.4731; 0.5155 0.9093 0.4763; 0.3239 0.4934 0.7142; 0.5150 0.7526 0.7171; 0.3408 0.6579 0.9707; 0.5018 0.8965 0.9673; 0.6673 0.9986 0.2177; 0.8327 0.2324 0.2295; 0.6662 0.1648 0.4682; 0.8326 0.4106 0.4646; 0.6709 0.9996 0.7263; 0.8296 0.2463 0.7152; 0.6775 0.1704 0.9782; 0.8220 0.4056 0.9786; 0.6530 0.4902 0.2394; 0.8412 0.7663 0.2147; 0.6684 0.6636 0.4645; 0.8385 0.9196 0.4746; 0.6839 0.5080 0.7070; 0.8378 0.7606 0.7259; 0.6603 0.6597 0.9803; 0.8499 0.9308 0.9680"}}, "run_times": ["one route's r²SCAN+rVV10 relaxations and elastic bands in our DFT code, with starts and steps from PET-MAD (96 atoms): 490 s on 8 vCPUs (Intel Xeon).", "a search for paths with PET-MAD, and its r²SCAN+rVV10 saddles in our DFT code, 2 runs (96 atoms): 2,508 to 3,499 s each on 16 vCPUs (Intel Xeon).", "r²SCAN+rVV10 single points in our DFT code, with a search for lower electronic states and Bader charges (96 atoms): 565 s on 8 vCPUs (AMD EPYC).", "the phases, bands and saddle relaxed again in r²SCAN, in our DFT code, with steps from PET-MAD (96 atoms): 668 s on 8 vCPUs (Intel Xeon).", "r²SCAN single points in our DFT code, with a search for lower electronic states (96 atoms): 203 s on 8 vCPUs (AMD EPYC).", "the phases, bands and saddle relaxed again in PBEsol, in our DFT code, with steps from PET-MAD (96 atoms): 359 s on 8 vCPUs (Intel Xeon).", "PBEsol single points in our DFT code, with a search for lower electronic states (96 atoms): 69 s on 8 vCPUs (Intel Xeon).", "the phases, bands and saddle relaxed again in LDA, in our DFT code, with steps from PET-MAD (96 atoms): 1,049 s on 8 vCPUs (Intel Xeon).", "LDA single points in our DFT code, with a search for lower electronic states (96 atoms): 68 s on 8 vCPUs (AMD EPYC).", "HSE06 single points in our DFT code, with a search for lower electronic states (96 atoms): 946 s on 16 vCPUs (Intel Xeon).", "r²SCAN+rVV10 single points in our DFT code, with a search for lower electronic states and Berry phases (96 atoms): 596 s on 8 vCPUs (Intel Xeon).", "r²SCAN single points in our DFT code, with a search for lower electronic states and Berry phases (96 atoms): 417 s on 8 vCPUs (AMD EPYC).", "PBEsol single points in our DFT code, with a search for lower electronic states and Berry phases (96 atoms): 469 s on 8 vCPUs (Intel Xeon).", "LDA single points in our DFT code, with a search for lower electronic states and Berry phases (96 atoms): 145 s on 8 vCPUs (AMD EPYC)."]}